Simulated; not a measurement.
{"formula": "Hf2FePd", "space_group": "P4/mmm", "property": "magnetocrystalline anisotropy and orbital moments", "method": {"name": "r²SCAN with spin–orbit coupling, in the projected form, by second variation, summed by tetrahedra", "program": "dft", "known_error": "On 20 ferromagnetic metals in our tests, given their measured structures and orders, it had the measured easy direction for 16 and the anisotropy constant within a factor of two for 10, but another order can reverse its sign. r²SCAN has no unique form for spins that can tilt. On 60 random magnets with small cells, in the DFT code but with smearing, older PAW data and coarser k-meshes, the spin–orbit part in its multicollinear form, which we trust less, differed from the projected form's by a median of 21%, and had the other sign for 6. In the projected form, second variation came within 10% of self-consistent runs for 56 of the 58 of those that had both."}, "notes": ["The anisotropy is for 0 K, and includes the dipolar energy. We haven't tested the orbital moments against measurements.", "The remaining notes are on the crystal's structure and ground state.", "r²SCAN puts the magnetic metals Cr, Fe and Co too low in energy beside many of their compounds, so one that has been made can seem unstable, most of all where that element is among its competing phases.", "r²SCAN can give a metal moments that are too large, or that the real one lacks, and can choose the wrong order."], "caution": "Some of these results are doubtful; see the notes after them.", "values": {"anisotropy_constant_MJ_per_m3": 0.093, "anisotropy_energy_meV_per_magnetic_atom": 0.04, "easy_axis": "c", "direction_is_clear_of_the_k_point_error": false, "orbital_moments_μB": {"spins along c": {"Fe": 0.022}, "spins along a": {"Fe": 0.026}}}, "structure": {"cell": {"a": 4.539, "c": 3.31}, "sites": [["Hf", "2e", 0, 0.5, 0.5], ["Fe", "1a", 0, 0, 0], ["Pd", "1c", 0.5, 0.5, 0]], "relaxed_in": "r²SCAN", "starting_structure": "a calculated one from the Alexandria database"}, "ground_state": {"method": "r²SCAN", "program": "dft", "energy_above_hull_meV_per_atom": 111, "magnetic_order": "antiferromagnetic"}, "notes_on_the_results": {"notes": ["In the calculated order, spins are parallel out to 3.31 Å, and opposed in all of the Fe–Fe pairs at 4.54 Å and in all at 5.62 Å. The real crystal's pattern can be another.", "Spin–orbit coupling is added to the collinear state by second variation. In r²SCAN the spin moments within atomic spheres are Fe ±1.80 μB.", "The easy axis comes out as c. Spins at right angles to it, along a, cost 0.040 meV per magnetic atom more, so K = 0.093 MJ/m³, to within about 0.112 from the k-points and how they are summed. K is too near its error, so which direction is easier isn't settled.", "In meV per magnetic atom, the energy along a less that along c is made of −0.067 from spin–orbit coupling in second variation with smearing, +0.095 from removing the smearing and +0.012 from the dipolar fields between the atoms (without a sample's shape). Half the change in each element's spin–orbit energy is Hf −0.344, Fe +0.126, Pd +0.100. That splits what two elements cause together equally between them, and would add up to the first part if second order were exact. The shares leave out what removing the smearing adds, so they are at best a rough guide to which element causes the anisotropy.", "Orbital moments are means over a site's atoms, projected on orthogonalised (Löwdin) atomic orbitals, in second variation, and positive where parallel to the atom's spin.", "The elements' parts nearly cancel, so second variation may be far off a self-consistent result.", "The dipolar part is summed over the spin density of the run without spin–orbit coupling. It leaves out each atom's field on itself, taking an atom to be all the points that lie nearest to it. With touching spheres as the atoms, it would be +0.011 meV per magnetic atom, in place of +0.012.", "In its projected form, r²SCAN sees the spin density only along the direction that is being tested, so a tilt of the spins away from that direction has no exchange field.", "By the DFT code's own check, second variation's spin–orbit part may be off even in sign, through terms of higher order in the coupling or too coarse a k-mesh.", "The finest k-mesh has 6,912 points. The directions' energies are summed on it by tetrahedra, which have no smearing but converge more slowly with the k-mesh. The density, the spin and orbital moments and the elements' shares have a Gaussian smearing of 0.1 eV. The PAW data and the cutoff, of 561 eV, are the defaults of the DFT code."]}, "run_times": {"this_property": ["r²SCAN single point (8 atoms, 256 k-points, spin-polarised): 28 s on 4 vCPUs (Intel Xeon).", "NumPy and SciPy, dipolar sum over the spin density: 6 s on 4 vCPUs (Intel Xeon).", "r²SCAN single point with force-theorem magnetic anisotropy, continued from the converged state, 2 runs (8 atoms, 256 k-points, spin-polarised): 4.4 min (2,048-point k-mesh for the non-self-consistent bands) and 10 min (6,912-point k-mesh for the non-self-consistent bands) on 4 vCPUs (Intel Xeon).", "Together these used 61 vCPU-minutes."]}}